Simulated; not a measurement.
{"formula": "Lu2Cu2O2SeS", "space_group": "P4mm", "property": "orbital make-up of the electronic states", "method": {"name": "r²SCAN, with Löwdin's projections of the states", "program": "our DFT code", "known_error": "In our tests on 61 crystals, our DFT code and VASP agreed within 0.05 eV on a centre and 1 point on a share nine times in ten, but another choice of orbitals often changes a share by 10 to 60% of itself, and typically moves a centre by 0.1 eV, or by 0.3 for an early metal's d and 0.7 for a metal's p."}, "notes": ["Our DFT code projects the states on free atoms' orbitals, made orthogonal by Löwdin's method, and our own script averages over energy, so counts and shares are approximate.", "A shell's centre is the mean energy of the middle 80% of its filled states, over all its element's atoms, and its marks are the means around their 10% and 90% points. Its count includes its share of the bonds, so a formally empty shell has one too.", "What a shell has below the lowest energy that is counted, as in the 2s bands of N, O and F, is left out, so its count can be short.", "Energies are from the valence-band top, and states are counted down to −12 eV. A shell may have gaps between its marks, so its centre is a mean and needn't be a level. Weight in a distant band can pull a mark far out, and the centre too.", "The shares of the highest filled and the lowest empty state are means over any states that are degenerate with them. Those within 0.3 eV can differ, since a flatter band nearby can outweigh that state.", "The d shell of Lu is wide enough to take in part of the neighbours' states, so its weight in the filled states can be too high.", "r²SCAN puts Lu's filled 4f levels too high, so their centre is too shallow.", "These states are calculated without spin–orbit coupling, which would split Lu 4f and Se 4p.", "The remaining notes are on the crystal's structure and ground state.", "r²SCAN puts Cu's and Ag's filled d levels too high, so such a compound's gap is typically 0.6 to 1.1 eV too narrow, and can close."], "caution": "Some of these results are doubtful; see the notes after them.", "structure": {"cell": {"a": 3.775, "c": 8.515}, "sites": [["Lu", "1a", 0, 0, 0], ["Lu", "1b", 0.5, 0.5, 0.2583], ["Cu", "2c", 0.5, 0, 0.6529], ["O", "2c", 0.5, 0, 0.129], ["Se", "1a", 0, 0, 0.4531], ["S", "1b", 0.5, 0.5, 0.8181]], "relaxed_in": "r²SCAN", "starting_structure": "a calculated one from the Open Quantum Materials Database"}, "values": {"filled_shells": {"Lu 5d": {"electrons_per_atom": 1.3, "centre_eV": -4.54, "lower_mark_eV": -6.2, "upper_mark_eV": -1.9}, "Lu 4f": {"electrons_per_atom": 14.0, "centre_eV": -4.28, "lower_mark_eV": -4.7, "upper_mark_eV": -3.8}, "Cu 3d": {"electrons_per_atom": 9.8, "centre_eV": -2.16, "lower_mark_eV": -3.9, "upper_mark_eV": -0.8}, "O 2p": {"electrons_per_atom": 4.9, "centre_eV": -4.27, "lower_mark_eV": -5.9, "upper_mark_eV": -2.6}, "Se 4p": {"electrons_per_atom": 4.9, "centre_eV": -3.39, "lower_mark_eV": -5.7, "upper_mark_eV": -0.6}, "S 3p": {"electrons_per_atom": 4.9, "centre_eV": -4.2, "lower_mark_eV": -6.2, "upper_mark_eV": -0.7}}, "shares_within_0.3_eV_of_the_valence_band_top_percent": {"Cu 3d": 41, "Se 4p": 29, "S 3p": 20, "Lu 5d": 4, "O 2p": 2, "the rest": 3}, "shares_within_0.3_eV_of_the_conduction_band_bottom_percent": {"S 3p": 10, "Lu 5d": 9, "Se 4p": 5, "Cu 3d": 3, "O 2p": 1, "the rest": 72}, "shares_of_the_highest_filled_state_percent": {"Cu 3d": 39, "Se 4p": 33, "S 3p": 21, "O 2p": 4, "Lu 5d": 3, "the rest": 1}, "shares_of_the_lowest_empty_state_percent": {"S 3p": 8, "Lu 5d": 7, "Se 4p": 3, "Cu 3d": 3, "the rest": 79}}, "ground_state": {"method": "r²SCAN", "program": "our DFT code", "energy_above_hull_meV_per_atom": 69, "magnetic_order": "none"}, "notes_on_the_results": {"notes": ["The rest of the states lies in shells that aren't named, such as most elements' outer s, or in no orbital, as between the atoms. At the conduction-band bottom it is so large that the named shells are a poor description. Most metals' empty p shells aren't projected on, so their neighbours' counts and shares take in part of that weight."]}, "run_times": {"this_property": ["Our DFT code, r²SCAN single point with density of states (8 atoms, 147 k-points, 1,575-point k-mesh for the density of states): 9 s on 16 vCPUs (AMD EPYC)."]}}